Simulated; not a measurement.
{"formula": "CaIrIn2", "space_group": "Pnma", "property": "electric field gradients and quadrupole couplings", "method": {"name": "r²SCAN", "program": "dft", "known_error": "These runs use's own PAW data, which differ from the ground state's."}, "notes": ["The gradients are for atoms at rest. Vzz is the tensor's principal value of largest size. A coupling is the size of eQVzz/h, for the isotope's tabulated quadrupole moment Q (Stone, IAEA, INDC(NDS)-0833, 2021). A site's number counts its element's sites in the structure's order.", "Spin–orbit coupling is left out, which can move the gradients at and beside Ir and In. In our tests it moved some heavy elements' by next to nothing, and Bi's in Bi₂Se₃ by over half."], "caution": "Some of these results are doubtful; see the notes after them.", "structure": {"cell": {"a": 15.968, "b": 7.838, "c": 5.734}, "sites": [["Ca", "4c", 0.102, 0.25, 0.2481], ["Ca", "4c", 0.3622, 0.25, 0.9595], ["Ir", "4c", 0.1861, 0.25, 0.7306], ["Ir", "4c", 0.4296, 0.25, 0.4806], ["In", "8d", 0.0398, 0.0543, 0.7528], ["In", "8d", 0.212, 0.55, 0.965]], "relaxed_in": "r²SCAN", "starting_structure": "a calculated one from the Materials Project"}, "values": {"sites": {"Ca1": {"Vzz_1e21_V_per_m2": 3.81, "asymmetry": 0.97, "isotope": "43Ca", "quadrupole_coupling_size_MHz": 3.76, "highest_NQR_line_MHz": 0.724}, "Ca2": {"Vzz_1e21_V_per_m2": -3.81, "asymmetry": 0.98, "isotope": "43Ca", "quadrupole_coupling_size_MHz": 3.76, "highest_NQR_line_MHz": 0.722}, "Ir1": {"Vzz_1e21_V_per_m2": 3.52, "asymmetry": 0.9, "Vzz_axis": "at 78° to its shortest bond (to In)", "isotope": "191Ir", "quadrupole_coupling_size_MHz": 69.4, "highest_NQR_line_MHz": 39.1}, "Ir2": {"Vzz_1e21_V_per_m2": 12.5, "asymmetry": 0.16, "Vzz_axis": "at 60° to its shortest bond (to In)", "isotope": "191Ir", "quadrupole_coupling_size_MHz": 247, "highest_NQR_line_MHz": 124}, "In1": {"Vzz_1e21_V_per_m2": 9.74, "asymmetry": 0.22, "isotope": "115In", "quadrupole_coupling_size_MHz": 182, "highest_NQR_line_MHz": 30.2}, "In2": {"Vzz_1e21_V_per_m2": 19.1, "asymmetry": 0.67, "isotope": "115In", "quadrupole_coupling_size_MHz": 356, "highest_NQR_line_MHz": 57.1}}}, "ground_state": {"method": "r²SCAN", "program": "dft", "energy_above_hull_meV_per_atom": 0, "magnetic_order": "none"}, "notes_on_the_results": {"notes": ["At Ir1, a coarser mesh of k-points changes the gradient by 7%.", "By Löwdin's projections in the DFT code, Ir1's d orbitals hold 8.25 electrons, and dxy + dx²−y² − (dxz + dyz)/2 − dz² is −0.08, with z along the axis of Vzz; Ir2's d orbitals hold 8.30 electrons, and dxy + dx²−y² − (dxz + dyz)/2 − dz² is −0.13, with z along the axis of Vzz. These counts move charge from anions to cations, so they compare only between sites with like neighbours, and to about 0.03 electron. A positive imbalance makes Vzz more positive, but uneven p orbitals, which aren't counted, often outweigh it.", "The gradient at Ir1 and Ir2 is less sure than the known error says.", "At Ca1, Ca2, In1 and In2, a coarser mesh of k-points may change the gradient by up to a quarter, or by 0.04 × 10²¹ V/m² where it is small.", "Where the asymmetry is near 1, Vzz's sign and axis say little."]}, "run_times": {"this_property": ["r²SCAN single point with electric field gradients (32 atoms, 140 k-points): 1.7 min on 4 vCPUs (Intel Xeon).", "r²SCAN single point with electric field gradients on a coarser k-mesh as a check (32 atoms, 80 k-points): 2.7 min on 4 vCPUs (Intel Xeon).", "r²SCAN single point (32 atoms, 140 k-points): 68 s on 16 vCPUs (AMD EPYC).", "Together these used 35 vCPU-minutes."]}}